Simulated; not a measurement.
{"formula": "V2CAs", "space_group": "P6_3/mmc", "property": "relaxed structure and ground state", "method": {"name": "revPBE+D3", "program": "dft", "in_general": "The crystal is relaxed with density functional theory in a plane-wave PAW code, using revPBE+D3, with spin. That is revPBE, a GGA functional, with the D3(BJ) correction for dispersion forces. DFT starts from a learned potential's guess (PET-MAD or PET-OMat) where that lies near the starting structure, and from the starting structure too where the guess goes far. A few collinear magnetic orders are tried wherever a moment survives, and the relaxation keeps the starting symmetry unless such an order lowers it. All this is at 0 K, for perfectly ordered crystals, without zero-point energy, spin–orbit coupling or a Hubbard U."}, "structure": {"cell": {"a": 3.043, "c": 11.228}, "sites": [["V", "4f", "1/3", "2/3", 0.5922], ["C", "2a", 0, 0, 0], ["As", "2c", "1/3", "2/3", 0.25]], "relaxed_in": "revPBE+D3", "starting_structure": "a calculated one from the Materials Project", "before_relaxation": {"space_group": "P6_3/mmc", "cell": {"a": 3.114, "c": 11.252}, "sites": [["V", "4f", "1/3", "2/3", 0.5919], ["C", "2a", 0, 0, 0], ["As", "2c", "1/3", "2/3", 0.25]]}}, "values": {"volume_Å3_per_atom": 11.26, "density_g_per_cm3": 6.96, "formation_energy_eV_per_atom": -0.627, "band_gap_eV": 0.0, "magnetic_order": "none"}, "notes_on_the_results": {"notes": ["Relaxed V₂CAs: space group P6_3/mmc, 8 atoms in the primitive cell, 11.26 Å³ per atom, 6.96 g/cm³", "Neighbours: V has 3 C at 2.04 Å, 3 As at 2.49 Å and 9 V (3 at 2.72 and 6 at 3.04 Å) [VC₃As₃ octahedron, angles 75 to 96°]. C has 6 V at 2.04 Å. As has 6 V at 2.49 Å.", "Formation energy: −0.627 eV per atom, from bcc V (space group Im-3m), graphite (space group P6_3/mmc) and grey As (space group R-3m).", "Magnetism: no moments. No lower state came from starting with parallel or opposed spins.", "Band gap (revPBE+D3): none, so it is a metal. The density of states at the Fermi level, averaged over about 0.1 eV, is 0.63 per eV per atom."]}, "run_times": {"this_calculation": ["revPBE+D3 single point, 11 runs: from 4 s (8 atoms, 576 k-points, light settings) to 14 s (16 atoms, 288 k-points, spin-polarised, light settings) on 4 vCPUs (AMD EPYC), summing to 1.7 min.", "revPBE+D3 relaxation (8 atoms, 576 k-points, 6 steps): 13 s on 4 vCPUs (AMD EPYC).", "revPBE+D3 single point with band energies (8 atoms, 676 k-points, bands at 216 k-points): 9 s on 4 vCPUs (AMD EPYC).", "s-dftd3, D3 dispersion energies at several volumes (8 atoms): 1 s on 4 vCPUs (Intel Xeon).", "Together these used 8.3 vCPU-minutes."]}}